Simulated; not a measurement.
{"formula": "FrHg3F7", "space_group": "C2/m", "property": "electric field gradients and quadrupole couplings", "method": {"name": "r²SCAN", "program": "dft", "known_error": "These runs use's own PAW data, which differ from the ground state's."}, "notes": ["The gradients are for atoms at rest. Vzz is the tensor's principal value of largest size. A coupling is the size of eQVzz/h, for the isotope's tabulated quadrupole moment Q (Stone, IAEA, INDC(NDS)-0833, 2021). A site's number counts its element's sites in the structure's order.", "Spin–orbit coupling is left out, which can move the gradients at and beside Hg. In our tests it moved some heavy elements' by next to nothing, and Bi's in Bi₂Se₃ by over half.", "The remaining notes are on the crystal's structure and ground state.", "Nearly all the compounds of Fr from which the hull is built are copies of like elements' compounds, so a missing competing phase is likelier than usual.", "The gap of a halide in r²SCAN is typically 25 to 35% too narrow, by our tests.", "With spin–orbit coupling a gap in r²SCAN is usually too narrow, so it needn't be nearer the real one than the gap without."], "caution": "Some of these results are doubtful; see the notes after them.", "structure": {"cell": {"a": 7.452, "b": 8.507, "c": 6.143, "beta": 106.3}, "sites": [["Fr", "2a", 0, 0, 0], ["Hg", "2b", 0, 0.5, 0], ["Hg", "4h", 0, 0.265, 0.5], ["F", "2c", 0, 0, 0.5], ["F", "4i", 0.3856, 0, 0.2865], ["F", "8j", 0.1791, 0.2995, 0.2521]], "relaxed_in": "r²SCAN", "starting_structure": "a guess, made by putting other elements into another crystal's structure, with its cell estimated from like compounds, by learned potentials and a fit to DFT's volumes"}, "values": {"sites": {"Fr": {"Vzz_1e21_V_per_m2": -29.8, "asymmetry": 0.75}, "Hg1": {"Vzz_1e21_V_per_m2": -25.6, "asymmetry": 0.24, "Vzz_axis": "at 13° to its shortest bond (to F)", "isotope": "201Hg", "quadrupole_coupling_size_MHz": 239, "highest_NQR_line_MHz": 121}, "Hg2": {"Vzz_1e21_V_per_m2": 14.3, "asymmetry": 0.02, "Vzz_axis": "at 90° to its shortest bond (to F)", "isotope": "201Hg", "quadrupole_coupling_size_MHz": 133, "highest_NQR_line_MHz": 66.7}, "F1": {"Vzz_1e21_V_per_m2": 16.0, "asymmetry": 0.13}, "F2": {"Vzz_1e21_V_per_m2": 7.81, "asymmetry": 0.9}, "F3": {"Vzz_1e21_V_per_m2": -7.88, "asymmetry": 0.17}}}, "ground_state": {"method": "r²SCAN", "program": "dft", "energy_above_hull_meV_per_atom": 61, "magnetic_order": "none"}, "notes_on_the_results": {"notes": ["We haven't compared a gradient at Fr, Hg1 and Hg2 with measurement, so the known error doesn't cover it.", "Where the asymmetry is near 1, Vzz's sign and axis say little."]}, "run_times": {"this_property": ["r²SCAN single point with electric field gradients (11 atoms, 200 k-points): 44 s on 4 vCPUs (Intel Xeon)."]}}